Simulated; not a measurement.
{"formula": "CaGe3Se4", "space_group": "Pm", "property": "effective masses", "method": {"name": "r²SCAN+rVV10 without spin–orbit coupling or phonons, as the bare bands' conductivity masses, averaged over each edge's carriers at 300 K", "program": "The DFT code and BoltzTraP2 26.3.1", "known_error": "In our tests against HSE06 with spin–orbit coupling, r²SCAN's mean masses were 8% off for the electrons of 12 semiconductors and 13% off for the holes of nine, which were mostly too light."}, "notes": ["A carrier's mass is the harmonic mean over directions.", "The distance to the next band is the least at one k-point, among the states within 0.1 eV of the edge.", "Coordinates of k are in the reciprocal axes of the conventional cell."], "caution": "The crystal's structure or ground state is in some doubt; see the notes after the results.", "structure": {"cell": {"a": 4.184, "b": 3.975, "c": 11.604, "beta": 90.75}, "sites": [["Ca", "1a", 0, 0, 0], ["Ge", "1a", -0.0306, 0, 0.4973], ["Ge", "1b", 0.5233, 0.5, 0.762], ["Ge", "1b", 0.4927, 0.5, 0.2655], ["Se", "1a", 0.0788, 0, 0.2574], ["Se", "1a", 0.9308, 0, 0.746], ["Se", "1b", 0.5024, 0.5, 0.9868], ["Se", "1b", 0.5601, 0.5, 0.4865]], "relaxed_in": "r²SCAN+rVV10", "starting_structure": "a calculated one from the Open Quantum Materials Database"}, "values": {"electron_mass_mₑ": 0.44, "electron_masses_by_direction_mₑ": {"at 6° from a": 0.35, "along b": 0.41, "at 6° from the normal to the ab plane": 0.65}, "electron_density_of_states_mass_mₑ": 1.4, "effective_density_of_conduction_states_at_300_K_per_cm3": 4.1e+19, "conduction_bottom_at": "zone-boundary point k = (0, 0.5, 0)", "distance_to_the_next_conduction_band_eV": 0.06, "hole_mass_mₑ": 0.21, "hole_masses_by_direction_mₑ": {"at 15° from a": 0.15, "along b": 0.25, "at 15° from the normal to the ab plane": 0.29}, "hole_density_of_states_mass_mₑ": 0.2, "effective_density_of_valence_states_at_300_K_per_cm3": 2.2e+18, "valence_top_at": "zone-boundary point k = (0.5, 0, 0)", "distance_to_the_next_valence_band_eV": 0.42}, "ground_state": {"method": "r²SCAN+rVV10", "program": "dft", "energy_above_hull_meV_per_atom": 65, "magnetic_order": "none"}, "notes_on_the_results": {"notes": ["The conduction band comes within 0.02 eV of its bottom at the zone-boundary point k = (0.5, 0, 0) too.", "The remaining notes are on the crystal's structure and ground state.", "The crystal's relaxation moved far from the starting structure.", "At its size, the gap in r²SCAN+rVV10 is typically 20 to 40% too narrow, by our tests, and can be under half the real one."]}, "run_times": {"this_property": ["r²SCAN+rVV10 single point with band energies (8 atoms, 50 k-points, bands at 80 k-points): 19 s on 4 vCPUs (AMD EPYC).", "r²SCAN+rVV10 single point with band energies, 4 runs (8 atoms, 50 k-points): from 15 s to 24 s (both of those: bands at 320 k-points) on 16 vCPUs (AMD EPYC), summing to 83 s.", "BoltzTraP2, band interpolation and Boltzmann transport (8 atoms, 5 bands, 585 irreducible k-points): 6 s on 4 vCPUs (AMD EPYC).", "Together these used 24 vCPU-minutes."]}}